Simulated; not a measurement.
{"formula": "TiPd9Al2", "space_group": "P4/mmm", "property": "Bader charges", "method": {"name": "r²SCAN, with Bader's analysis of the density", "program": "our DFT code", "known_error": "In our tests on over 100 crystals, our DFT code's and VASP's mean charges of an element differed by 0.01 e in the median, and by about 0.3 e at most, in perchlorates, where our DFT code's match a calculation with all the electrons."}, "notes": ["Sites are numbered by element in the order of the structure's list, and are given only where an element's atoms differ by 0.05 e or more.", "A Bader charge is not an oxidation state: in a salt it's usually smaller, and in an alloy it also counts how the atoms share the space.", "Our own script averages the atoms' charges, and gives any maximum of the density on a bond between two like atoms of a non-metal or metalloid to those atoms.", "Electrons between the atoms, as in an electride, count as an atom's unless the density has a maximum there."], "values": {"mean_charges_e": {"Ti": 1.6, "Pd": -0.55, "Al": 1.69}, "charges_of_unlike_sites_e": {"Pd1": -0.48, "Pd2": -0.65, "Pd3": -0.58, "Pd4": -0.52}, "mean_basin_volumes_Å3": {"Ti": 9.5, "Pd": 16.7, "Al": 7.5}}, "structure": {"cell": {"a": 3.891, "c": 11.569}, "sites": [["Ti", "1a", 0, 0, 0], ["Pd", "1c", 0.5, 0.5, 0], ["Pd", "2e", 0, 0.5, 0.5], ["Pd", "2h", 0.5, 0.5, 0.3327], ["Pd", "4i", 0, 0.5, 0.1663], ["Al", "2g", 0, 0, 0.3381]], "relaxed_in": "r²SCAN", "starting_structure": "a calculated one from the Alexandria database"}, "ground_state": {"method": "r²SCAN", "program": "our DFT code", "energy_above_hull_meV_per_atom": 19, "magnetic_order": "none"}, "run_times": {"this_property": ["Our DFT code, r²SCAN single point with Bader charges (12 atoms, 486 k-points): 30 s on 4 vCPUs (AMD EPYC)."]}}